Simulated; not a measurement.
{"material": "amorphous SiO₂/largely crystalline HfO₂ with an oxide layer of P, at 3.6×10¹⁴ cations/cm²", "family": "thinner and thicker dipole layers between amorphous silica and largely crystalline hafnia", "design": {"dopant": "P", "codopant": null, "share": 50, "cations": 4}, "added_cations_1e14_per_cm2": {"P": 3.63}, "method": "Learned potentials made this structure. NEP89 quenched the two films, and PET-MAD relaxed them, and then, with every mass set to 25 u, melted the middle of the stack at 5000 K, held it at 3200 K for 4.5 ps, cooled it to 1400 K in 9 ps and then to 100 K, and relaxed it. r²SCAN at 500 eV (PAW, Γ point, dipole correction) then relaxed it for up to 12 steps, towards 0.12 eV/Å. Atoms tagged 0 stayed where the potentials put them, and those tagged 2 moved as one body. The undoped stacks' and crystalline oxides' values were calculated beforehand in the DFT code, with the same PAW files. A threshold shift is the vacuum step of a blank, which is the same stack with a layer of HfO₂, less this stack's. In trials with P alone, at eight cations a cell, no chain of bonds joined the silica to the hafnia in 3 of 16 cells. The shift of such a cell is that of two separate faces with the oxide between them, and not of a bonded gate stack. The blank's layer has as many cations as this one. What HSE06 adds to the blank is taken from a blank with eight. No cell was tested for whether bonds still join the silica to the hafnia.", "check_against_measurements": "At this dose the method failed its check. With La, Al and Y, mean shifts from the blank were 0.165 V off, where predicting no shift gives 0.166, though the three came out in the measured order. From the stack with no layer, which wasn't the check's zero, they were 0.05 V off. The measured values were interpolated or scaled from other doses, and the other elements and quantities are unchecked at this one. No measured shift was compared for P.", "limits": "There is no silicon channel, gate metal or fixed charge, and the layer was put at the interface by hand. The potentials have no explicit long-range electrostatics. PET-MAD's energies favour large dipoles more than r²SCAN's do, so it probably exaggerates differences between layers. The slab's free faces can set its gap. The melt's height is fixed by an assumed volume for each oxide, which the added thickness mostly repeats.", "note": "This is one small glass. Its step scatters from glass to glass by 0.6 to 1.2 V, depending on the layer, so only the mean of many is a prediction. A state's shares are as the DFT code divides it among the atoms, and another division would give other shares.", "zero_of_the_shifts": "The blank only adds HfO₂ to HfO₂, which should shift nothing, yet its vacuum step lies 0.21 ± 0.05 V from that of the stack with no layer, for an unknown cause. So the zero of these shifts is unsure by about that much, and those from the blank were mostly more negative than the measured ones.", "threshold_shift_of_all_cells_V": {"mean": -0.43, "standard_error": 0.091, "cells": 123, "mean_from_the_stack_with_no_layer": -0.207}, "r2SCAN": {"vacuum_step_hafnia_less_silica_eV": -0.962, "slab_gap_eV": 4.438, "highest_filled_state_shares": {"O": 0.95, "Si": 0.0, "Hf": 0.05, "P": 0.0}, "lowest_empty_state_shares": {"O": 0.44, "Si": 0.0, "Hf": 0.56, "P": 0.0}, "threshold_shift_V": -0.548, "largest_force_left_eV_per_angstrom": 0.108, "dopants": {"P": {"effective_coordination_number": 3.94, "oxygen_bond_angstrom": 1.536, "share_of_its_oxygens_on_Si": 0.38, "share_of_its_oxygens_on_Hf": 0.62}}, "Si_O_Si_bridges": 44, "oxygens_on_one_Si": 9, "O_O_bonds": 0}, "structure_from_the_learned_potentials": {"cell_angstrom": [10.5, 10.5, 29.0], "elements": "O O O O O O Si O Si Si Si O O O O O Si Si Si O O O O O O Si Si Si O O O Si O O O O Si O O O O Si O O O O Si Si O O Si Si O O Si O O O O O Si Si Si Si O O O Si O O O Si O O Hf O O Hf O Hf O O O Hf O Hf O O O O Hf O Hf Hf Hf Hf O O O O O O Hf O O O Hf O Hf O O O O Hf O O Hf Hf O O O Hf O O Hf O Hf O O O Hf Hf O O O Hf Hf O O O O Hf O O O O P O P O P O P O O O O O", "tags": "10111001101101000101001001100010000101111001000010001111001111100101010121112212222122111221211121121122211112112222121221122112211122122111222111111111111111", "positions_angstrom": [[7.919, 2.722, 9.882], [5.072, 6.774, 6.709], [5.363, 6.436, 10.295], [8.186, 4.205, 11.856], [1.33, 8.345, 12.129], [7.881, 7.636, 6.371], [1.552, 8.604, 6.714], [7.525, 7.51, 11.09], [4.053, 5.587, 10.023], [4.148, 9.952, 6.546], [8.145, 0.035, 11.865], [4.687, 8.546, 15.632], [2.979, 3.093, 6.616], [3.376, 2.315, 12.453], [3.766, 5.393, 8.438], [9.77, 1.144, 8.803], [4.413, 2.364, 6.847], [7.2, 7.876, 12.626], [8.202, 1.289, 9.207], [4.13, 4.082, 10.616], [1.189, 4.68, 8.198], [5.832, 3.13, 6.539], [1.507, 0.509, 12.127], [2.469, 7.542, 7.578], [9.342, 5.638, 5.65], [1.672, 6.885, 11.538], [3.122, 0.74, 12.123], [9.357, 4.074, 6.097], [6.7, 7.83, 8.563], [0.802, 9.751, 7.577], [0.661, 6.615, 10.319], [0.252, 5.694, 9.059], [4.373, 0.968, 5.999], [9.897, 6.681, 8.058], [2.63, 5.498, 6.115], [7.516, 5.389, 9.524], [3.447, 0.871, 9.0], [8.027, 1.522, 12.426], [0.633, 9.728, 10.046], [5.901, 3.048, 12.374], [1.744, 5.892, 12.886], [7.42, 2.819, 6.819], [1.883, 1.278, 8.817], [3.059, 6.566, 10.826], [0.444, 3.66, 6.009], [4.423, 2.023, 8.436], [1.805, 4.212, 6.741], [0.62, 0.262, 8.817], [7.173, 9.499, 12.648], [3.784, 10.035, 8.139], [9.432, 7.019, 6.518], [6.34, 7.835, 6.985], [3.655, 10.272, 13.3], [9.898, 4.554, 9.851], [6.829, 6.808, 9.82], [4.069, 4.793, 13.044], [8.34, 2.939, 5.411], [7.462, 1.465, 7.752], [5.809, 7.339, 13.273], [3.698, 0.534, 10.59], [4.4, 3.492, 12.1], [8.388, 4.226, 10.243], [5.285, 7.231, 14.819], [3.541, 6.37, 7.164], [8.438, 3.956, 7.495], [7.805, 0.113, 10.245], [2.795, 9.296, 5.841], [7.489, 3.023, 12.748], [5.598, 9.187, 6.421], [9.622, 9.923, 12.148], [0.24, 7.899, 5.974], [0.635, 9.743, 11.651], [7.752, 3.228, 21.571], [3.575, 10.059, 17.607], [2.562, 6.556, 19.408], [7.03, 7.532, 15.489], [7.751, 10.229, 21.572], [3.913, 1.474, 22.068], [7.796, 3.309, 14.266], [1.248, 6.723, 23.163], [7.796, 1.476, 23.528], [10.28, 6.725, 21.769], [10.279, 3.225, 21.771], [7.758, 3.005, 19.407], [2.543, 4.974, 23.539], [1.248, 3.223, 23.164], [4.353, 4.308, 17.372], [8.059, 1.421, 16.107], [9.287, 1.67, 20.027], [7.795, 4.976, 23.526], [6.502, 3.223, 23.158], [0.346, 4.455, 16.575], [9.165, 4.974, 22.056], [10.135, 5.16, 18.249], [3.886, 3.196, 19.117], [5.084, 8.769, 17.68], [0.102, 1.474, 23.584], [1.094, 5.251, 19.526], [8.921, 9.844, 17.339], [5.356, 1.473, 23.589], [1.434, 9.372, 15.739], [8.642, 4.952, 19.857], [1.248, 10.223, 23.164], [0.101, 4.975, 23.585], [2.502, 6.727, 21.582], [3.443, 8.51, 19.803], [1.851, 3.014, 16.072], [5.871, 2.925, 19.1], [3.175, 10.11, 15.257], [10.278, 10.223, 21.772], [8.983, 8.445, 20.002], [1.413, 7.311, 17.9], [5.026, 10.224, 21.776], [6.502, 6.722, 23.157], [2.543, 1.477, 23.54], [5.355, 8.472, 23.589], [0.193, 8.528, 16.981], [9.166, 1.474, 22.056], [2.332, 2.679, 17.972], [2.5, 3.228, 21.581], [7.753, 6.728, 21.571], [9.106, 3.336, 15.749], [4.234, 6.791, 17.811], [2.543, 8.476, 23.538], [3.915, 8.473, 22.066], [9.18, 6.889, 18.003], [7.72, 6.888, 19.386], [5.355, 4.973, 23.589], [7.794, 8.475, 23.526], [0.644, 9.999, 18.741], [9.231, 10.301, 19.385], [2.581, 10.279, 19.361], [0.101, 8.472, 23.586], [5.026, 3.224, 21.776], [6.382, 8.292, 19.044], [6.502, 10.222, 23.158], [9.166, 8.474, 22.055], [6.439, 5.659, 18.084], [8.759, 3.549, 17.756], [3.68, 1.327, 19.945], [5.027, 6.723, 21.774], [3.913, 4.973, 22.067], [2.5, 10.23, 21.582], [3.813, 5.037, 19.935], [5.325, 5.839, 15.769], [8.588, 5.481, 15.434], [5.136, 5.595, 17.29], [3.02, 1.491, 15.485], [2.956, 5.532, 13.826], [2.469, 4.621, 14.91], [8.389, 6.917, 15.046], [0.185, 2.25, 15.36], [7.693, 0.347, 17.07], [7.579, 0.878, 18.535], [8.392, 7.127, 13.476], [6.431, 10.073, 16.77], [9.574, 7.78, 15.497], [3.6, 6.832, 14.291]]}, "structure_after_r2SCAN": {"cell_angstrom": [10.5, 10.5, 29.0], "elements": "O O O O O O Si O Si Si Si O O O O O Si Si Si O O O O O O Si Si Si O O O Si O O O O Si O O O O Si O O O O Si Si O O Si Si O O Si O O O O O Si Si Si Si O O O Si O O O Si O O Hf O O Hf O Hf O O O Hf O Hf O O O O Hf O Hf Hf Hf Hf O O O O O O Hf O O O Hf O Hf O O O O Hf O O Hf Hf O O O Hf O O Hf O Hf O O O Hf Hf O O O Hf Hf O O O O Hf O O O O P O P O P O P O O O O O", "tags": "10111001101101000101001001100010000101111001000010001111001111100101010121112212222122111221211121121122211112112222121221122112211122122111222111111111111111", "positions_angstrom": [[7.937, 2.752, 9.846], [5.072, 6.774, 6.709], [5.406, 6.377, 10.312], [8.131, 4.306, 11.79], [1.285, 8.433, 12.114], [7.881, 7.636, 6.371], [1.552, 8.604, 6.714], [7.454, 7.624, 11.108], [4.019, 5.678, 10.023], [4.148, 9.952, 6.546], [8.115, 0.188, 11.916], [4.507, 8.879, 15.62], [2.979, 3.093, 6.616], [3.302, 2.44, 12.439], [3.766, 5.393, 8.438], [9.77, 1.144, 8.803], [4.413, 2.364, 6.847], [7.094, 8.052, 12.621], [8.202, 1.289, 9.207], [3.981, 4.216, 10.695], [1.189, 4.68, 8.198], [5.832, 3.13, 6.539], [1.458, 0.623, 12.066], [2.469, 7.542, 7.578], [9.342, 5.638, 5.65], [1.681, 7.006, 11.475], [3.07, 0.867, 12.11], [9.357, 4.074, 6.097], [6.7, 7.83, 8.563], [0.802, 9.751, 7.577], [0.668, 6.646, 10.289], [0.252, 5.694, 9.059], [4.373, 0.968, 5.999], [9.897, 6.681, 8.058], [2.63, 5.498, 6.115], [7.604, 5.479, 9.486], [3.447, 0.871, 9.0], [7.987, 1.676, 12.485], [0.584, 9.743, 10.05], [5.838, 3.168, 12.376], [1.77, 5.978, 12.779], [7.42, 2.819, 6.819], [1.883, 1.278, 8.817], [3.083, 6.798, 10.728], [0.444, 3.66, 6.009], [4.423, 2.023, 8.436], [1.805, 4.212, 6.741], [0.62, 0.262, 8.817], [7.108, 9.67, 12.662], [3.784, 10.035, 8.139], [9.432, 7.019, 6.518], [6.34, 7.835, 6.985], [3.566, 10.47, 13.349], [9.934, 4.543, 9.863], [6.842, 6.842, 9.84], [4.055, 4.908, 13.164], [8.34, 2.939, 5.411], [7.462, 1.465, 7.752], [5.685, 7.572, 13.268], [3.687, 0.59, 10.601], [4.329, 3.631, 12.163], [8.402, 4.258, 10.2], [5.142, 7.569, 14.817], [3.541, 6.37, 7.164], [8.438, 3.956, 7.495], [7.78, 0.185, 10.296], [2.795, 9.296, 5.841], [7.432, 3.192, 12.746], [5.598, 9.187, 6.421], [9.59, 10.062, 12.178], [0.24, 7.899, 5.974], [0.589, 9.836, 11.652], [7.472, 3.771, 21.592], [3.376, 10.513, 17.57], [2.316, 7.08, 19.436], [6.857, 7.932, 15.472], [7.471, 10.772, 21.592], [3.633, 2.017, 22.089], [7.763, 3.653, 14.215], [0.968, 7.266, 23.184], [7.515, 2.019, 23.549], [10.0, 7.268, 21.79], [9.999, 3.768, 21.792], [7.514, 3.541, 19.434], [2.262, 5.517, 23.56], [0.968, 3.766, 23.185], [4.09, 4.776, 17.442], [7.808, 1.91, 16.14], [9.016, 2.202, 20.043], [7.515, 5.518, 23.547], [6.222, 3.765, 23.179], [0.196, 4.85, 16.628], [8.885, 5.517, 22.076], [9.906, 5.651, 18.24], [3.657, 3.693, 19.189], [4.877, 9.22, 17.648], [-0.178, 2.016, 23.605], [0.864, 5.749, 19.516], [8.688, 10.343, 17.35], [5.076, 2.015, 23.61], [1.226, 9.793, 15.735], [8.416, 5.479, 19.876], [0.968, 10.765, 23.185], [-0.179, 5.518, 23.606], [2.222, 7.27, 21.603], [3.181, 9.048, 19.824], [1.658, 3.368, 16.147], [5.624, 3.426, 19.155], [2.985, 10.494, 15.287], [9.998, 10.766, 21.793], [8.737, 8.987, 20.018], [1.188, 7.837, 17.923], [4.746, 10.766, 21.797], [6.222, 7.265, 23.178], [2.263, 2.02, 23.561], [5.075, 9.015, 23.61], [-0.039, 9.025, 17.001], [8.885, 2.017, 22.077], [2.159, 2.973, 18.031], [2.22, 3.771, 21.602], [7.473, 7.27, 21.592], [8.937, 3.731, 15.804], [4.007, 7.258, 17.826], [2.263, 9.019, 23.558], [3.635, 9.016, 22.087], [8.965, 7.403, 18.032], [7.507, 7.408, 19.407], [5.075, 5.516, 23.61], [7.514, 9.018, 23.546], [0.42, 10.52, 18.742], [9.009, 10.833, 19.399], [2.37, 10.824, 19.327], [-0.179, 9.015, 23.607], [4.746, 3.766, 21.797], [6.164, 8.786, 19.018], [6.222, 10.765, 23.179], [8.886, 9.016, 22.076], [6.197, 6.112, 18.176], [8.542, 4.03, 17.794], [3.484, 1.817, 19.99], [4.747, 7.265, 21.795], [3.633, 5.516, 22.088], [2.22, 10.772, 21.602], [3.559, 5.564, 19.963], [5.17, 6.234, 15.843], [8.398, 5.874, 15.588], [4.909, 6.047, 17.359], [2.798, 1.874, 15.432], [2.913, 5.725, 13.828], [2.343, 4.907, 14.942], [8.222, 7.284, 15.099], [-0.012, 2.587, 15.493], [7.449, 0.825, 17.092], [7.318, 1.358, 18.55], [8.264, 7.331, 13.521], [6.203, 10.544, 16.74], [9.376, 8.195, 15.519], [3.498, 7.07, 14.231]]}, "run_times": ["melt and quench of 2 cells with the learned potential PET-MAD, 64 runs (158 atoms): 2,179 to 6,415 s each on 4 vCPUs (AMD EPYC, Intel Xeon).", "r²SCAN relaxation, 128 runs (158 atoms): 103 to 735 s each on 16 vCPUs (AMD EPYC, Intel Xeon).", "HSE06 single point, 4 runs (158 atoms): 361 to 470 s each on 16 vCPUs (AMD EPYC)."]}